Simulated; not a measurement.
{"formula": "BiSnBS4", "space_group": "P2_1", "property": "point defect", "of": {"defect": "Co on Sn's site"}, "method": {"name": "r²SCAN+rVV10 supercell at one k-point, searched from several starting structures in PBEsol, corrected for its size, and set against HSE06's band edges", "program": "VASP 6.6.1, with our DFT code for the band edges and the permittivity, and pydefect 0.10.1 for the correction", "known_error": "Twenty-nine levels of Ti to Cu, nearly all in tetrahedral semiconductors, were 0.2 eV from measured ones on average, but both in gaps of over 3.5 eV were 0.8 too high; formation energies were 0.5 eV off for Schottky and Frenkel pairs, nearly all in halides, and a like calculation of neutral oxygen vacancies was 0.8 eV off."}, "notes": ["Charges from +3 to −3 were calculated, in a supercell of 56 atoms whose images lie 11.2 Å apart. There, at one mean-value k-point, away from Γ, VASP relaxed 43 defect structures with PBEsol, and then, with r²SCAN+rVV10, the best at each charge that the defect held. A relaxation stops, often at its first step in the second functional, once it is predicted to gain under 4 meV more in the first or 8 meV in the second, and that gain is counted. One that runs out of steps may have up to 50 meV left. The size correction (after Kumagai and Oba) uses a static permittivity of 11 to 56 by axis.", "The remaining notes are on the crystal's structure and ground state.", "Without spin–orbit coupling, the gap in r²SCAN+rVV10 of a compound of Pb, Bi or Po can be far wider than the real one, as it is in PbTe and Bi₂Te₃.", "With spin–orbit coupling a gap in r²SCAN+rVV10 is usually too narrow, so it needn't be nearer the real one than the gap without."], "caution": "Some of these results are doubtful; see the notes after them.", "structure": {"cell": {"a": 5.979, "b": 6.267, "c": 9.124, "beta": 107.63}, "sites": [["Bi", "2a", 0.1919, 0, 0.355], ["Sn", "2a", 0.2301, 0.0724, 0.9426], ["B", "2a", 0.3468, 0.4963, 0.3032], ["S", "2a", 0.0651, 0.4929, 0.3398], ["S", "2a", 0.0967, 0.4801, 0.9218], ["S", "2a", 0.4931, 0.251, 0.2826], ["S", "2a", 0.5035, 0.7403, 0.2988]], "relaxed_in": "r²SCAN+rVV10", "starting_structure": "a guess, made by putting other elements into another crystal's structure, and relaxing or resizing it with learned potentials"}, "values": {"stable_charges": null, "transition_levels": null, "formation_energy_with_fermi_level_at_valence_band_top_eV": null, "formation_energy_with_fermi_level_in_mid_gap_eV": null}, "ground_state": {"method": "r²SCAN+rVV10", "program": "our DFT code", "energy_above_hull_meV_per_atom": 0, "magnetic_order": "none"}, "notes_on_the_results": {"notes": ["The band edges are HSE06's, by our DFT code, 2.1 eV apart. Aligned by the mean electrostatic potential, HSE06's valence-band top lies 0.22 eV below r²SCAN+rVV10's, and its conduction-band bottom 0.16 eV above r²SCAN+rVV10's, whose gap is 1.67 eV with the supercell's settings. These values leave out spin–orbit coupling, which narrows the ground state's gap by 0.18 eV. Unless it is said below, a deep level stays put while those edges move, so its depth changes by that edge's shift.", "The defect's levels aren't settled, since at a charge of −3 a run didn't finish or didn't settle, and at a charge of +1 the whole cell rearranged. Started from the same rearrangement, the perfect supercell gains nothing that matters in PBEsol, so the rearrangement is the defect's own, and reaches too far for this cell.", "The study goes on without counting those runs of the defect, so none of the numbers below is settled. As the Fermi level rises through the gap, the defect's charge goes from +1 to 0, then −1, then −2. (+1/0) lies 0.22 eV above the valence-band top and 1.84 eV below the conduction-band bottom. (0/−1) lies 1.09 eV above the valence-band top and 0.96 eV below the conduction-band bottom. (−1/−2) lies 1.54 eV above the valence-band top and 0.51 eV below the conduction-band bottom.", "At a charge of +1, with two unpaired electrons and 91% of the atoms' spin on one Co, it has 4 S at 2.20 to 2.26 Å, where Sn had 4 S at 2.67 to 3.22 Å, and lies 1.4 Å off the site, and 2 S atoms have moved 0.8 Å towards the defect's site. At a charge of 0, with three unpaired electrons and 88% of the atoms' spin on one Co, it has 4 S at 2.27 to 2.33 Å, where Sn had 4 S at 2.67 to 3.22 Å (of which 1 S is now 3.57 Å away), and lies 0.7 Å off the site, and one S atom has moved 1.4 Å towards the defect's site. At a charge of −1, with two unpaired electrons and 93% of the atoms' spin on one Co, it has 1 B at 2.17 Å and 3 S at 2.21 to 2.31 Å, where Sn had 4 S at 2.67 to 3.22 Å (of which 1 S is now 3.93 Å away), and lies 1.4 Å off the site. At a charge of −2, with one unpaired electron and 77% of the atoms' spin on one Co, it has 1 B at 2.11 Å, 4 S at 2.30 to 2.36 Å and 1 Bi at 2.66 Å, where Sn had 4 S at 2.67 to 3.22 Å (of which 1 S is now 4.53 Å away), and lies 2.1 Å off the site.", "Formation energy, not settled: 1.30 eV with the Fermi level in mid-gap (1.08 eV at the valence-band top and −0.18 eV at the conduction-band bottom), under the conditions of growth that favour the defect most, with chemical potentials, counted from the elements at 0 K, of −0.54 eV for Co and −0.47 eV for Sn, in equilibrium with solid Bi₂S₃ from the Materials Project, solid SnB₄S₇ from Alexandria, solid BS from our own calculations and solid Co₃S₄ from the Materials Project. Where the energy is below zero, the defect would form until it had moved the Fermi level.", "At a charge of −1 the defect can capture a hole from the valence-band top, which frees 1.09 eV. Its luminescence isn't settled, since its levels aren't, so these numbers are only for information. The atoms then move, by 17.7 amu^½ Å in mass-weighted distance, and give 0.52 eV to phonons, so the emission peaks at 0.57 eV. Of that relaxation, 0.17 eV is the correction for the cell's size, mostly for the ions' polarisation beyond it. The motion and its forces are only those within the cell. By the forces that set off that motion, the phonons' mean energy is 37 meV, and so the Huang–Rhys factor is 14. That makes the band 0.33 eV wide at half its height in the cold, and 0.42 eV at 300 K. The two states' parabolas cross 0.15 eV up, which is the classical barrier to capture without light. Any error in HSE06's gap passes into these energies.", "At a charge of +1 and −3 at least one starting structure didn't settle, or rearranged the whole cell, and is left out. Where Co has a partly filled d or f shell, its levels are less sure, since r²SCAN misplaces such a shell. The spin isn't settled, since with one unpaired electron the charge of 0 lies only about 0.14 eV higher than with three.", "These further numbers aren't settled. Another state at a charge of +1 isn't counted, since the whole cell rearranged. If it is counted, then by r²SCAN+rVV10's own states, at +3, +2, +1, 0, −1, −2 and −3, the uncounted state at a charge of +1 misses being stable by 0.12 eV.", "At a charge of −2 it has moved so far that it is really an interstitial beside a vacancy. Only the nearest neighbours are listed, so longer bonds may be left out."]}, "run_times": {"this_property": ["Our DFT code, r²SCAN single point, 2 runs (14 atoms): 10 s (30 k-points) and 26 s (120 k-points) on 4 vCPUs (AMD EPYC).", "Our DFT code, r²SCAN single point with band energies (14 atoms, 30 k-points, bands at 100 k-points): 16 s on 16 vCPUs (AMD EPYC).", "Our DFT code, r²SCAN single point with band energies, 2 runs (14 atoms, 30 k-points): 22 s (bands at 35 k-points) and 26 s (bands at 40 k-points) on 4 vCPUs (AMD EPYC).", "Our DFT code, HSE06 single point with band energies (14 atoms, 30 k-points, bands at 5 k-points): 88 s on 16 vCPUs (AMD EPYC).", "Our DFT code, r²SCAN single point with band energies (14 atoms, 60 k-points, bands at 4 k-points): 20 s on 4 vCPUs (AMD EPYC).", "Our DFT code, r²SCAN DFPT Γ-point phonons, permittivity and Born charges with their ground state (14 atoms, 60 k-points, further k-points of its own for the field's response): 61 s on 16 vCPUs (AMD EPYC).", "Our DFT code, r²SCAN DFPT Γ-point phonons with their ground state (14 atoms, 200 k-points): 87 s on 16 vCPUs (AMD EPYC).", "pydefect, finite-size charge corrections, 49 runs: 1 to 3 s each on 4 vCPUs, summing to 99 s.", "Its runs, timed or not, include those on the perfect crystal, and any on an element, but not those behind its hull of competing phases."]}}